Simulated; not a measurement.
{"formula": "Ta2MnAl3", "space_group": "P6_3/mmc", "property": "magnetocrystalline anisotropy and orbital moments", "method": {"name": "r²SCAN with spin–orbit coupling, in the projected form, by second variation, summed by tetrahedra, without the spins' canting", "program": "dft", "known_error": "On 20 ferromagnetic metals in our tests, given their measured structures and orders, it had the measured easy direction for 16 and the anisotropy constant within a factor of two for 10, but another order can reverse its sign. r²SCAN has no unique form for spins that can tilt. On 60 random magnets with small cells, in the DFT code but with smearing, older PAW data and coarser k-meshes, the spin–orbit part in its multicollinear form, which we trust less, differed from the projected form's by a median of 21%, and had the other sign for 6."}, "notes": ["With so heavy an element, second variation can be a third off a self-consistent result.", "The anisotropy is for 0 K, and includes the dipolar energy. We haven't tested the orbital moments against measurements.", "The remaining notes are on the crystal's structure and ground state.", "r²SCAN can give a metal moments that are too large, or that the real one lacks, and can choose the wrong order."], "caution": "The crystal's structure or ground state is in some doubt; see the notes after the results.", "structure": {"cell": {"a": 5.084, "c": 8.16}, "sites": [["Ta", "4f", "1/3", "2/3", 0.0605], ["Mn", "2a", 0, 0, 0], ["Al", "6h", 0.8316, 0.6632, 0.25]], "relaxed_in": "r²SCAN", "starting_structure": "a calculated one from the Alexandria database"}, "values": {"anisotropy_constant_MJ_per_m3": -11.1, "anisotropy_energy_meV_per_magnetic_atom": -6.3, "easy_plane_at_right_angles_to": "c", "direction_is_clear_of_the_k_point_error": true, "orbital_moments_μB": {"spins along c": {"Ta": 0.0, "Mn": 0.044}, "spins along a": {"Ta": 0.009, "Mn": 0.072}}}, "ground_state": {"method": "r²SCAN", "program": "dft", "energy_above_hull_meV_per_atom": 0, "magnetic_order": "antiferromagnetic"}, "notes_on_the_results": {"notes": ["In the calculated order, spins are opposed in all of the Mn–Mn pairs at 4.08 Å and in 2/3 at 5.08 Å. The real crystal's pattern can be another.", "Spin–orbit coupling is added to the collinear state by second variation. In r²SCAN the spin moments within atomic spheres are Mn ±2.98 μB.", "The spins lie in the plane at right angles to c. Along c they cost 6.33 meV per magnetic atom more, so K = −11.11 MJ/m³, to within about 0.12 from the k-points and how they are summed. Within the plane, a is easier than [120] by 0.13 meV per magnetic atom. The order has less symmetry than the crystal, and this is for the domain whose spins are reversed by the shortest step along [110] and kept by that along a.", "In meV per magnetic atom, the energy along a less that along c is made of −6.19 from spin–orbit coupling in second variation with smearing, −0.13 from removing the smearing and −0.01 from the dipolar fields between the atoms (without a sample's shape). Half the change in each element's spin–orbit energy is Ta −5.09, Mn −0.99, Al −0.04. That splits what two elements cause together equally between them, and would add up to the first part if second order were exact.", "Orbital moments are means over a site's atoms, projected on orthogonalised (Löwdin) atomic orbitals, in second variation, and positive where parallel to the atom's spin.", "The dipolar part is summed over the spin density of the run without spin–orbit coupling. It leaves out each atom's field on itself, taking an atom to be all the points that lie nearest to it. With touching spheres as the atoms, it would be −0.02 meV per magnetic atom, in place of −0.01.", "In its projected form, r²SCAN sees the spin density only along the direction that is being tested, so a tilt of the spins away from that direction has no exchange field. Symmetry lets the spins cant when they lie along some of these directions. The projected form leaves out the energy of that canting, which can exceed the whole anisotropy, and reverse its sign.", "The finest k-mesh has 1,024 points. The directions' energies are summed on it by tetrahedra, which have no smearing but converge more slowly with the k-mesh. The density, the spin and orbital moments and the elements' shares have a Gaussian smearing of 0.1 eV. The PAW data and the cutoff, of 528 eV, are the defaults of the DFT code.", "The remaining notes are on the crystal's structure and ground state.", "A non-collinear magnetic order, of which none was calculated, is likely to be lower.", "In its magnetic order, a distortion strains the crystal by up to 0.3%, which is averaged out in the structure that is given."]}, "run_times": {"this_property": ["r²SCAN single point (24 atoms, 128 k-points, spin-polarised): 93 s on 8 vCPUs (Intel Xeon).", "NumPy and SciPy, dipolar sum over the spin density: 19 s on 8 vCPUs (Intel Xeon).", "r²SCAN single point with force-theorem magnetic anisotropy, continued from the converged state (24 atoms, 128 k-points, 1,024-point k-mesh for the non-self-consistent bands, spin-polarised): 21 min on 8 vCPUs (Intel Xeon).", "Together these used 3.1 vCPU-hours."]}}